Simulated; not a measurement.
{"formula": "Sr2YOsO6", "space_group": "P2_1/c", "property": "band gap", "method": {"name": "HSE06, without phonons or spin–orbit coupling", "program": "dft", "known_error": "In our one test on a magnet of a 4d or 5d metal HSE06's gap was about 2 eV wider than the measured one, and in 44 magnetic insulators of 3d metals it missed by 0.7 eV on average."}, "notes": ["Spin–orbit coupling, which is left out, may change this gap.", "Coordinates of k are in the reciprocal axes of the conventional cell.", "The remaining notes are on the crystal's structure and ground state.", "The magnetic orders were compared without spin–orbit coupling, which is strong on Os, and can change which is lowest.", "r²SCAN can choose the wrong magnetic order, or give one to a crystal that really has none."], "structure": {"cell": {"a": 5.779, "b": 5.825, "c": 9.997, "beta": 125}, "sites": [["Sr", "4e", 0.2581, 0.0337, 0.7507], ["Y", "2a", 0, 0, 0], ["Os", "2d", 0.5, 0, 0.5], ["O", "4e", 0.1945, 0.0176, 0.2661], ["O", "4e", 0.2675, 0.6996, 0.0371], ["O", "4e", 0.3421, 0.2292, 0.0389]], "relaxed_in": "r²SCAN", "starting_structure": "a calculated one from the Materials Project"}, "values": {"band_gap_eV": 2.17, "gap_type": "indirect", "valence_top_at": "zone-boundary point k = (0.5, 0.5, 0)", "conduction_bottom_at": "zone-boundary point k = (0, 0, 0.5)", "least_direct_gap_eV": 2.41, "least_direct_gap_at": "zone-boundary point k = (0, 0, 0.5)", "band_gap_with_spin_orbit_eV": null}, "ground_state": {"method": "r²SCAN", "program": "dft", "energy_above_hull_meV_per_atom": 0, "band_gap_eV": 0.97, "band_gap_with_spin_orbit_eV": 0.87, "magnetic_order": "antiferromagnetic"}, "notes_on_the_results": {"notes": ["HSE06 with spin–orbit coupling isn't set up here for magnets. The change that the coupling makes in r²SCAN would leave a gap of 2.07 eV, but what it does to this partly filled shell there needn't hold in HSE06."]}, "run_times": {"this_property": ["HSE06 single point with band energies (20 atoms, 30 k-points, bands at 7 k-points, spin-polarised): 63 s on 16 vCPUs (AMD EPYC)."]}}